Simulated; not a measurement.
{"step": "Zr(MeCp)(CH3)* → Zr(MeCp)* + CH3*", "abbreviations": {"MeCp": "methylcyclopentadienyl, C6H7"}, "face": "D0₂₃-ZrAl₃(110)", "about": "Part of a network of reactions for the thermal atomic layer deposition of ZrAl3 on itself. The slab was cut from the crystal at rev-vdW-DF2's lattice (a = 4.007, c = 17.296 Å), and is 8.6 Å thick, with its lowest 57% of atoms held and Al outermost. In rev-vdW-DF2 it had the lowest surface energy of 26 endings of 5 low-index faces that aren't polar, each in its smallest cell, at chemical potentials midway between those of the film's equilibria with its two neighbouring solids. In rev-vdW-DF2's tests of this slab with Cl, CO and an adatom, a finer k-mesh than the energies' moved an energy of adsorption by up to 0.03 eV (1.9%), a wider cell (where the site was the same) by 0.01 eV (0.7%), and more held layers by 0.05 eV (3.6%), where the percentages are of those energies' mean size. The film is taken to be this form of the crystal, though it may grow in another, or be amorphous.", "method": "Plane-wave PAW DFT in our DFT code. rev-vdW-DF2 made the structures and vibrations, from starts that learned potentials proposed, and r²SCAN+rVV10, optB88-vdW and RPBE are single points on those structures. optB88-vdW is close kin to rev-vdW-DF2, so their agreement shows little, and RPBE has no dispersion, so it binds large fragments too weakly. A star marks what is adsorbed. Each fragment is alone in its cell on a clean face, where a film that grows is crowded and rough. Energies are electronic, with no zero-point energy unless they say so. The slab is Al66Zr18, with its lowest 48 atoms held, in a cell of 1.47 nm² by 27.5 Å, with a dipole correction. Its k-mesh is 2×2 shifted for structures and 3×3 shifted for energies, which are extrapolated from a Gaussian smearing of 0.2 eV. Each energy had a search for lower electronic states. rev-vdW-DF2's also tested for a magnet, and the other methods have spin only where it found one. Wavenumbers are with the slab held still, so by the reduced mass the stretch of a bond to one of its atoms is too low, by up to about half where that atom is much the lighter. Reactants and products are each at their lowest found, and apart, from runs that aren't among those timed here. Atoms count as bonded within 1.22 times the sum of their covalent radii plus 0.1 Å, and hollows of different stacking aren't told apart.", "search": "The learned potential PET-MAD began 18 scans and 40 guesses with the bonds half made, and refined the lowest, which it also tried at 24 other places. Another learned potential climbed from 32 copies of the lowest tops. DFT tried 3 of the lowest paths, and a lower one may exist. Moves between sites and conformers are taken to be faster than the step. One calculator jumped between all these structures, which is the likely cause of any warning on its trajectory's energy.", "known_errors": ["Against 15 barriers of small molecules on Ru, Rh, Ir and NiAl, derived from measurements (three are those of functionals that match molecular beams, one of them RPBE), the mean absolute error was 0.41 eV (46% of the mean size) in rev-vdW-DF2, 0.50 (55%) in r²SCAN+rVV10, 0.35 (39%) in optB88-vdW and 0.16 (18%) in RPBE. On average rev-vdW-DF2 put the 7 from the gas 0.56 eV (77%) too low, the 5 splittings on the surface 0.29 eV (31%) too low and the 3 recombinations 0.28 eV (22%) too high. In rev-vdW-DF2, 29 differences between them of over 0.2 eV (0.87 on average) were 58% off, and 86% had the right sign. So rev-vdW-DF2 missed our pass mark (0.2 eV and 25%, with differences under 50% off and 85% right in sign). RPBE met it. Trends between faces are barely tested. No measured case had a halogen, a precursor or a large ligand, or was on Mo or a silicide.", "In all 26 whole reactions that were checked against tabulated enthalpies (of metal halides, carbonyls and RuO₄), all four methods put the way from the gaseous precursor to the film too far uphill, by a mean 1.6 to 1.9 eV a molecule (47% to 57% of the mean size). Their spread doesn't show this error, and how it's shared among the steps is unknown.", "A random 162 steps were searched again on PET-MAD alone, about three times as hard and from another seed. In rev-vdW-DF2 its top was over 0.1 eV lower (about 14% of a typical barrier) in 24, and that much higher in 11. Only 10 of the lower ones were converged saddles that lead to the products, and those were at most 0.5 eV lower.", "As a test of the program alone, VASP made r²SCAN+rVV10 single points on the same structures for 1099 steps of smaller fragments without spin. Its barriers differed from our DFT code's by a mean 0.004 eV (0.6% of their mean size), and by at most 0.03."], "outcome": "The top is a saddle that was converged on DFT's forces, with a negative curvature along its mode. DFT relaxations from its two sides gave the structures before and after it. Those could stop at 0.05 eV/Å, so either may be a shelf and no true minimum.", "top_above_the_reactants_eV": {"rev-vdW-DF2": 0.53, "r²SCAN+rVV10": 0.63, "optB88-vdW": 0.49, "RPBE": 0.39, "range": "0.24 eV, 47% of their mean size (0.14 eV without RPBE)"}, "reaction_energy_eV": {"rev-vdW-DF2": -0.09, "r²SCAN+rVV10": 0.0, "optB88-vdW": -0.14, "RPBE": -0.32, "range": "0.32 eV, 233% of their mean size (0.14 eV without RPBE)", "signs": "too near zero to tell"}, "rates": {"about": "By transition-state theory, at kT/h over the highest in free energy of the top and the two sides, with no tunnelling, diffusion or count of equivalent paths. Where two fragments meet, a constant is per site, and is to be multiplied by both coverages. The adsorbate's atoms vibrate harmonically on a rigid slab, with imaginary modes and those under 50 cm⁻¹ raised to that, which understates the entropy of what is loosely bound.", "°C": [200, 300, 400], "forward": {"rev-vdW-DF2_zero_point_change_to_the_top_eV": -0.02, "rev-vdW-DF2_prefactor_over_the_top_at_300_°C_per_s": "4.7e+13", "log10_rate_constant_per_s": {"rev-vdW-DF2": [8.1, 9.1, 9.8], "r²SCAN+rVV10": [7.1, 8.3, 9.1], "optB88-vdW": [8.6, 9.5, 10.2], "RPBE": [9.6, 10.4, 10.9], "range": [2.5, 2.1, 1.8], "range_without_RPBE": [1.5, 1.2, 1.1]}}, "backward": {"rev-vdW-DF2_zero_point_change_to_the_top_eV": -0.01, "rev-vdW-DF2_prefactor_over_the_top_at_300_°C_per_s": "2.4e+12", "log10_rate_constant_per_s": {"rev-vdW-DF2": [5.8, 6.9, 7.8], "r²SCAN+rVV10": [5.7, 6.9, 7.7], "optB88-vdW": [5.7, 6.9, 7.7], "RPBE": [4.8, 6.2, 7.1], "range": [1.0, 0.7, 0.7], "range_without_RPBE": [0.1, 0.0, 0.1]}}}, "in_rev-vdW-DF2": {"apart": {"Zr(MeCp)(CH3)*": "Zr to 5 Al; C to 1 Al", "Zr(MeCp)*": "Zr to 5 Al", "CH3*": "C to 1 Al"}, "along_the_path": {"before": {"eV_against_the_top_on_the_structures_mesh": -0.48, "parting_Zr1–C2_Å": 2.44, "bonded": "Zr to 5 Al; C to 1 Al"}, "top": {"eV_against_the_top_on_the_structures_mesh": 0.0, "parting_Zr1–C2_Å": 3.54, "bonded": "Zr to 5 Al and 1 Zr; C to 1 Al"}, "after": {"eV_against_the_top_on_the_structures_mesh": -0.16, "parting_Zr1–C2_Å": 4.21, "bonded": "Zr to 5 Al; C to 1 Al"}}, "at_the_top": {"bonds_to_the_slab_Å": {"Zr1–Al(s)": [2.77, 2.88, 2.9, 2.95, 3.0], "Zr1–Zr(s)": [3.84], "C2–Al(s)": [2.05]}, "own_bonds_Å": {"Zr1–C10": 2.5, "C6–C10": 1.5, "Zr1–C11": 2.5, "C10–C11": 1.43, "Zr1–C13": 2.51, "C11–C13": 1.43, "Zr1–C15": 2.52, "C13–C15": 1.42, "Zr1–C17": 2.51, "C10–C17": 1.43, "C15–C17": 1.42}, "bader_charge_e": -0.02, "bader_charges_e": {"Zr1": 1.2, "C2": -0.66, "C6": 0.03, "C10": -0.13, "C11": -0.17, "C13": -0.18, "C15": -0.15, "C17": -0.15}, "work_function_eV": {"clean": 4.21, "with_it": 3.93}, "d_band_centre_of_the_bonded_atoms_when_clean_eV": 1.24, "largest_move_of_a_slab_atom_Å": 0.38, "wavenumbers_cm-1": "79i 25i 33 42 71 91 97 110 129 151 178 292 306 330 362 417 580 591 600 620 623 763 770 816 830 860 914 961 1013 1016 1034 1048 1120 1218 1223 1336 1364 1370 1385 1388 1395 1431 1448 1469 2926 2933 2978 3002 3028 3052 3116 3130 3136 3148", "structure_Å": "Zr1 0.00 0.00 1.28; C2 -1.15 3.19 2.28; H3 -0.92 4.26 2.40; H4 -2.23 3.04 2.44; H5 -0.61 2.64 3.05; C6 1.48 1.19 4.23; H7 2.03 0.86 5.12; H8 2.22 1.53 3.50; H9 0.85 2.04 4.52; C10 0.65 0.05 3.70; C11 1.17 -1.16 3.15; H12 2.22 -1.43 3.08; C13 0.07 -2.00 2.80; H14 0.14 -3.03 2.46; C15 -1.13 -1.30 3.11; H16 -2.14 -1.67 2.97; C17 -0.77 -0.04 3.66; H18 -1.47 0.72 4.00; Zr(s) 1.75 2.14 -1.39; Al(s) -0.16 0.08 -1.49; Al(s) -2.60 0.50 0.10; Al(s) -0.71 2.76 0.33; Al(s) 0.43 -2.46 -0.28; Al(s) 2.43 -0.47 -0.19"}}, "run_times": ["a search for a fragment's poses with the learned potential PET-MAD (102 atoms): 744 s on 16 vCPUs (AMD EPYC).", "a search for a step's saddles with the learned potential PET-MAD (102 atoms): 1,853 s on 16 vCPUs (AMD EPYC).", "rev-vdW-DF2 search for a saddle and its ends in our DFT code, with the learned potential PET-MAD choosing the steps, 2 runs (102 atoms): 465 to 1,587 s each on 16 vCPUs (AMD EPYC, Intel Xeon).", "rev-vdW-DF2 relaxation of a slab in our DFT code (84 atoms): 34 s on 16 vCPUs (Intel Xeon).", "rev-vdW-DF2 single point on a slab in our DFT code, with a search for lower electronic states, 3 runs (84 to 102 atoms): 20 to 343 s each on 16 vCPUs (AMD EPYC).", "r²SCAN+rVV10 single point on a slab in our DFT code, with a search for lower electronic states, 2 runs (84 to 102 atoms): 112 to 207 s each on 16 vCPUs (AMD EPYC, Intel Xeon).", "optB88-vdW single point on a slab in our DFT code, with a search for lower electronic states, 2 runs (84 to 102 atoms): 55 to 71 s each on 16 vCPUs (AMD EPYC).", "RPBE single point on a slab in our DFT code, with a search for lower electronic states, 2 runs (84 to 102 atoms): 30 to 39 s each on 16 vCPUs (AMD EPYC).", "searches for saddles and their ends with a learned potential, and not DFT (102 atoms): 36 s on one shared H100.", "rev-vdW-DF2 force constants of an adsorbate by finite differences in our DFT code, 3 runs (102 atoms): 529 to 1,935 s each on 16 vCPUs (AMD EPYC, Intel Xeon)."]}